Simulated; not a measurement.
{"series": "Core levels of the products of the adsorption of H2O on monoclinic HfO₂(001)", "what_changes": "how the surface is ended", "about": "These values are gathered from the members' own records, and the series may have further members that aren't given here. A pair of members is compared in the methods that have both. The methods disagree on it if two put it in opposite orders, each by more than any stated margin, and it's otherwise too close to tell if one is within that margin. Signs are counted likewise. A percentage is null where the mean size is within the margin. Agreement between methods doesn't show that they're right.", "quantities": [{"quantity": "O 1s binding energy from the clean face's vacuum level, in eV", "methods_and_checks": ["Plane-wave PAW DFT in VASP 6.6.1, as the difference of total energies with and without a core hole, corrected on a surface for the hole's periodic images. Each functional takes the same structure, which r²SCAN+rVV10 in our DFT code relaxed, mostly from a learned potential's proposal. Each element's binding energies are tied to one measured line, so the functionals' agreement on their size shows little, and it's their changes between members that test them. The runs have a frozen core, and on our test molecules r²SCAN's 2p shifts of Al, Si, P and S were on average 6 to 7% larger than all-electron PySCF's, by up to 0.6 eV, and some metals' were off by as large a share or more. A small shift whose initial- and final-state parts nearly cancel can be off by a larger one. A member with unlike atoms of an element gives the sort that its note names. Unless the quantity names an element, that atom can be of another element from one member to the next, as the one that binds comes first. Outside metals each face has its own zero, its vacuum level, so a change of binding energy between faces includes that of their potentials, and spectra wouldn't show it as it stands. Members can differ in their site and coverage, and their own records have the known errors."], "members": [{"member": "bare monoclinic HfO₂(001)", "note": "1s of O in OH, bonded to H, and to 2 Hf of the surface; its sort is unchecked against measurements", "r²SCAN": 537.33, "HSE06": 537.33, "PBEsol": 537.36}, {"member": "aminated monoclinic HfO₂(001), with 3.8 bridging NH₂ and 3.8 bridging OH per nm²", "note": "1s of O in OH, bonded to H, and to 2 Hf of the surface; its sort is unchecked against measurements", "r²SCAN": 535.9, "HSE06": 535.88, "PBEsol": 535.91}], "agreement": {"margin": 0.1, "all methods": {"on_each_member's_sign": {"agree": 2, "disagree": 0}, "on_each_pair's_order": {"agree": 1, "disagree": 0}}, "HSE06 against r²SCAN": {"on_each_member's_sign": {"agree": 2, "disagree": 0}, "on_each_pair's_order": {"agree": 1, "disagree": 0}, "mean_difference": -0.01, "mean_absolute_difference_as_percent_of_the_mean_size": 0.0, "mean_absolute_difference_in_changes_between_members_as_percent_of_their_mean_size": 1.4}, "PBEsol against r²SCAN": {"on_each_member's_sign": {"agree": 2, "disagree": 0}, "on_each_pair's_order": {"agree": 1, "disagree": 0}, "mean_difference": 0.02, "mean_absolute_difference_as_percent_of_the_mean_size": 0.0, "mean_absolute_difference_in_changes_between_members_as_percent_of_their_mean_size": 1.4}}}, {"quantity": "shift from free H2O's O bonded to 2 H, in eV", "methods_and_checks": ["Plane-wave PAW DFT in VASP 6.6.1, as the difference of total energies with and without a core hole, corrected on a surface for the hole's periodic images. Each functional takes the same structure, which r²SCAN+rVV10 in our DFT code relaxed, mostly from a learned potential's proposal. Each element's binding energies are tied to one measured line, so the functionals' agreement on their size shows little, and it's their changes between members that test them. The runs have a frozen core, and on our test molecules r²SCAN's 2p shifts of Al, Si, P and S were on average 6 to 7% larger than all-electron PySCF's, by up to 0.6 eV, and some metals' were off by as large a share or more. A small shift whose initial- and final-state parts nearly cancel can be off by a larger one. A member with unlike atoms of an element gives the sort that its note names. Unless the quantity names an element, that atom can be of another element from one member to the next, as the one that binds comes first. Outside metals each face has its own zero, its vacuum level, so a change of binding energy between faces includes that of their potentials, and spectra wouldn't show it as it stands. Members can differ in their site and coverage, and their own records have the known errors."], "members": [{"member": "bare monoclinic HfO₂(001)", "note": "1s of O in OH, bonded to H, and to 2 Hf of the surface; counted from free H2O's O bonded to 2 H; its sort is unchecked against measurements", "r²SCAN": -2.57, "HSE06": -2.57, "PBEsol": -2.54}, {"member": "aminated monoclinic HfO₂(001), with 3.8 bridging NH₂ and 3.8 bridging OH per nm²", "note": "1s of O in OH, bonded to H, and to 2 Hf of the surface; counted from free H2O's O bonded to 2 H; its sort is unchecked against measurements", "r²SCAN": -4.0, "HSE06": -4.02, "PBEsol": -3.99}], "agreement": {"margin": 0.1, "all methods": {"on_each_member's_sign": {"agree": 2, "disagree": 0}, "on_each_pair's_order": {"agree": 1, "disagree": 0}}, "HSE06 against r²SCAN": {"on_each_member's_sign": {"agree": 2, "disagree": 0}, "on_each_pair's_order": {"agree": 1, "disagree": 0}, "mean_difference": -0.01, "mean_absolute_difference_as_percent_of_the_mean_size": 0.3, "mean_absolute_difference_in_changes_between_members_as_percent_of_their_mean_size": 1.4}, "PBEsol against r²SCAN": {"on_each_member's_sign": {"agree": 2, "disagree": 0}, "on_each_pair's_order": {"agree": 1, "disagree": 0}, "mean_difference": 0.02, "mean_absolute_difference_as_percent_of_the_mean_size": 0.6, "mean_absolute_difference_in_changes_between_members_as_percent_of_their_mean_size": 1.4}}}, {"quantity": "shift from the substrate's own line, of a surface atom that the species has changed, in eV", "methods_and_checks": ["Plane-wave PAW DFT in VASP 6.6.1, as the difference of total energies with and without a core hole, corrected on a surface for the hole's periodic images. Each functional takes the same structure, which r²SCAN+rVV10 in our DFT code relaxed, mostly from a learned potential's proposal. Each element's binding energies are tied to one measured line, so the functionals' agreement on their size shows little, and it's their changes between members that test them. The runs have a frozen core, and on our test molecules r²SCAN's 2p shifts of Al, Si, P and S were on average 6 to 7% larger than all-electron PySCF's, by up to 0.6 eV, and some metals' were off by as large a share or more. A small shift whose initial- and final-state parts nearly cancel can be off by a larger one. A member with unlike atoms of an element gives the sort that its note names. Unless the quantity names an element, that atom can be of another element from one member to the next, as the one that binds comes first. Outside metals each face has its own zero, its vacuum level, so a change of binding energy between faces includes that of their potentials, and spectra wouldn't show it as it stands. Members can differ in their site and coverage, and their own records have the known errors."], "members": [{"member": "bare monoclinic HfO₂(001)", "note": "4f7/2 of surface Hf bonded to 5 O, and to O of the species; its sort is unchecked against measurements", "r²SCAN": -0.09, "HSE06": -0.09, "PBEsol": -0.07}, {"member": "aminated monoclinic HfO₂(001), with 3.8 bridging NH₂ and 3.8 bridging OH per nm²", "note": "4f7/2 of surface Hf bonded to 5 O and N, and to O of the species; its sort is unchecked against measurements", "r²SCAN": -0.03, "HSE06": -0.03, "PBEsol": -0.03}], "agreement": {"margin": 0.1, "all methods": {"on_each_member's_sign": {"agree": 0, "disagree": 0, "too_close_to_tell": 2}, "on_each_pair's_order": {"agree": 0, "disagree": 0, "too_close_to_tell": 1}}, "HSE06 against r²SCAN": {"on_each_member's_sign": {"agree": 0, "disagree": 0, "too_close_to_tell": 2}, "on_each_pair's_order": {"agree": 0, "disagree": 0, "too_close_to_tell": 1}, "mean_difference": 0.0, "mean_absolute_difference_as_percent_of_the_mean_size": null, "mean_absolute_difference_in_changes_between_members_as_percent_of_their_mean_size": null}, "PBEsol against r²SCAN": {"on_each_member's_sign": {"agree": 0, "disagree": 0, "too_close_to_tell": 2}, "on_each_pair's_order": {"agree": 0, "disagree": 0, "too_close_to_tell": 1}, "mean_difference": 0.01, "mean_absolute_difference_as_percent_of_the_mean_size": null, "mean_absolute_difference_in_changes_between_members_as_percent_of_their_mean_size": null}}}]}